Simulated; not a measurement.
{"formula": "Sc2Te3", "space_group": "P2_1/m", "property": "large polarons", "method": {"name": "r²SCAN+rVV10, by Fröhlich's model and Feynman's solution of it, from the band masses, the Born charges and the vibrations at Γ, with the response to a field in r²SCAN", "program": "dft", "known_error": "In our tests on six simple semiconductors and halides, the electrons' coupling lay within 20% of the value that follows from measurements in five (listed by Devreese, arXiv:cond-mat/0004497) and was half of it in CuCl (whose measured phonon we took from memory), and holes, edges of d or f bands and compounds of Pb, Bi or Po weren't tested."}, "notes": ["Spin–orbit coupling is left out. Where an edge is made of the levels of Te, other than s levels, it can change that carrier's mass severalfold, and the other values change with the mass.", "Masses are in electron masses, at the polar phonons' energy from each band edge, and α is the Fröhlich coupling. The model leaves out short-range forces, which can trap a carrier whatever its α.", "Here k is in the reciprocal vectors of the cell that is given.", "The remaining notes are on the crystal's structure and ground state.", "The ground state's two gaps alone don't show whether spin–orbit coupling has inverted the bands.", "With spin–orbit coupling a gap in r²SCAN+rVV10 is usually too narrow, unless the bands are inverted, so it needn't be nearer the real one than the gap without."], "caution": "Some of these results are doubtful; see the notes after them.", "structure": {"cell": {"a": 7.201, "b": 4.113, "c": 10.368, "beta": 102.78}, "sites": [["Sc", "2e", 0.1324, 0.25, 0.1464], ["Sc", "2e", 0.2701, 0.25, 0.5102], ["Te", "2e", 0.5217, 0.25, 0.3256], ["Te", "2e", 0.748, 0.25, 0.0043], ["Te", "2e", 0.9657, 0.25, 0.6608]], "relaxed_in": "r²SCAN+rVV10", "starting_structure": "a calculated one from the Alexandria database"}, "values": {"electron_frohlich_coupling": 0.731, "electron_polaron_binding_meV": 21, "electron_polaron_mass_m_e": 0.78, "hole_frohlich_coupling": 0.45, "hole_polaron_binding_meV": 13, "hole_polaron_mass_m_e": 0.29, "mean_longitudinal_polar_phonon_meV": 29}, "ground_state": {"method": "r²SCAN+rVV10", "program": "dft", "energy_above_hull_meV_per_atom": 15, "magnetic_order": "none"}, "notes_on_the_results": {"notes": ["ε∞ is 10.99 and ε₀ is 19.1, and 1/ε∞ − 1/ε₀, as a mean over directions, is 0.0380. The longitudinal polar modes that screen most lie between 26 and 32 meV.", "Electrons, at the zone-boundary point k = (0.5, 0.5, −0.5): the conductivity mass is 0.67, and α uses ⟨√m⟩² = 0.77, over 2 bands. Summed over the polar modes, α is 0.73, and with a mean phonon of 29 meV the length √(ħ/2mω) is 13.1 Å. The polaron is bound by 21.2 meV, and its mass is 0.78. With the band's anisotropy, the coupling is taken to add to the polaron's mass as α = 0.87 would in a round band. By direction and band, the masses run from about 0.27 to 2.1 or more, so one mass stands for them only roughly. Another valley at a point near k = (0.11, 0, 0.24), 0.06 eV further from the gap, is left out.", "Holes, at Γ: the conductivity mass is 0.27, and α uses ⟨√m⟩² = 0.30. Summed over the polar modes, α is 0.45, and with a mean phonon of 29 meV the length √(ħ/2mω) is 21.2 Å. The polaron is bound by 13.0 meV, and its mass is 0.29. With the band's anisotropy, the coupling is taken to add to the polaron's mass as α = 0.53 would in a round band. By direction and band, the masses run from about 0.11 to 0.61 or more, so one mass stands for them only roughly.", "With so narrow a calculated gap, ε∞ and a light band's mass can be far off, and the polarons' values with them.", "Spin–orbit coupling more than halves the gap in r²SCAN+rVV10, so these values, which leave it out, may be far off.", "The remaining notes are on the crystal's structure and ground state.", "The crystal lies 15 meV per atom above another structure of this formula, a measured one (COD 9008008) in space group Fddd.", "In r²SCAN+rVV10, a gap as narrow as this crystal's is often half the real one, or less."]}, "run_times": {"this_property": ["r²SCAN+rVV10 finite-difference Γ-point phonons with their ground state (10 atoms, 120 k-points): 87 s on 16 vCPUs (AMD EPYC).", "r²SCAN DFPT permittivity and Born charges with their ground state (10 atoms, 120 k-points, further k-points of its own for the field's response): 1.9 min on 16 vCPUs (AMD EPYC).", "r²SCAN+rVV10 single point with band energies, 5 runs (10 atoms, 80 k-points): from 5 s to 13 s (both of those: bands at 30 k-points) on 16 vCPUs, summing to 44 s.", "Together these used 65 vCPU-minutes."]}}